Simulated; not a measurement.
{"formula": "Sr4Cu2Fe3O8Se2", "space_group": "I4/mmm", "property": "relaxed structure and formation energy", "method": {"name": "r²SCAN", "program": "dft", "known_error": "On oxides and halides in our tests, it missed measured formation enthalpies by 0.07 eV per atom and volumes by 1% on average. Its competing phases and elements may have used one too. Put on one zero, their energies agreed within 0.13 meV per atom in nine of ten, but about one magnetic run in fifty ended in another state."}, "notes": ["A learned potential took the relaxation's first steps, and DFT finished it. No distortion of lower symmetry was looked for, except any that an order of spins or orbitals brings, so the crystal may be unstable against one.", "The hull is built from a list of measured and predicted phases of these elements, in the same method. Most of those were relaxed by a learned potential and then loosely by DFT, which in a few left the potential's cell as it was.", "In our tests the cohesive energies of 22 transition metals missed by 0.4 eV per atom on average, and a compound carries its elements' errors in proportion.", "The states at the Fermi level are averaged over about 0.1 eV.", "A label such as Sr1 counts that element's sites, in the structure's order.", "Our list of phases has no other structure of this formula, so none was compared.", "r²SCAN binds monovalent Cu in oxides too weakly against divalent Cu and the metal, by about 0.1 eV for each Cu atom in our test against measurement. So it makes Cu₂O unstable against CuO and Cu, though the real one is stable.", "Without a U, r²SCAN can turn an insulating oxide or halide with moments into a metal.", "r²SCAN can give a metal moments that are too large, or that the real one lacks, and can choose the wrong order."], "structure": {"cell": {"a": 3.896, "c": 36.241}, "sites": [["Sr", "4e", 0, 0, 0.3426], ["Sr", "4e", 0, 0, 0.4483], ["Cu", "4d", 0, 0.5, 0.25], ["Fe", "2a", 0, 0, 0], ["Fe", "4e", 0, 0, 0.1061], ["O", "4c", 0, 0.5, 0], ["O", "4e", 0, 0, 0.0552], ["O", "8g", 0, 0.5, 0.117], ["Se", "4e", 0, 0, 0.2083]], "relaxed_in": "r²SCAN", "before_relaxation": {"source": "a calculated one from the Open Quantum Materials Database", "space_group": "I4/mmm", "cell": {"a": 3.917, "c": 35.694}, "sites": [["Sr", "4e", 0, 0, 0.339], ["Sr", "4e", 0, 0, 0.4476], ["Cu", "4d", 0, 0.5, 0.25], ["Fe", "2a", 0, 0, 0], ["Fe", "4e", 0, 0, 0.1085], ["O", "4c", 0, 0.5, 0], ["O", "4e", 0, 0, 0.0566], ["O", "8g", 0, 0.5, 0.1188], ["Se", "4e", 0, 0, 0.2074]]}}, "values": {"formation_energy_eV_per_atom": -2.029, "energy_above_hull_meV_per_atom": 3, "cohesive_energy_eV_per_atom": 5.02, "band_gap_eV": 0.0, "states_at_fermi_level_per_eV_per_atom": 0.13, "unenhanced_sommerfeld_coefficient_mJ_per_K2_per_mol_of_atoms": 0.31, "density_g_per_cm3": 5.62, "volume_Å3_per_atom": 14.48, "magnetic_order": "ferrimagnetic", "kind_of_order_is_decided_in_this_method": true, "net_moment_μB_per_formula_unit": 0.44, "dimensions_of_bonding": 3, "is_polar": false, "nearest_neighbours_Å": {"Fe–O": 1.84, "Sr–O": 2.44, "Cu–Se": 2.47}, "neighbours": {"Sr1": "4 O at 2.44 Å, 4 Se at 3.31 Å and 4 Fe at 3.32 Å [SrO₄Se₄ square antiprism]", "Sr2": "12 O (4 at 2.70, 4 at 2.76 and 4 at 3.07 Å) [SrO₁₂ cuboctahedron]", "Cu": "4 Se at 2.47 Å and 4 Cu at 2.76 Å [CuSe₄ tetrahedron, angles 104 to 112°]", "Fe1": "6 O (4 at 1.95 and 2 at 2.00 Å) [FeO₆ octahedron]", "Fe2": "5 O (1 at 1.84 and 4 at 1.99 Å) [FeO₅ square pyramid]", "O1 and O2": "2 Fe at 1.84 to 2.00 Å (180° apart) and 4 Sr at 2.70 to 2.76 Å", "O3": "2 Fe at 1.99 Å (157° apart) and 4 Sr (2 at 2.44 and 2 at 3.07 Å)", "Se": "4 Cu at 2.47 Å and 4 Sr at 3.31 Å"}, "shortest_distances_of_other_pairs_Å": {"Sr–Sr": 3.75, "Fe–Fe": 3.85, "Sr–Cu": 3.88}, "lowest_mixture_of_other_formulas": [{"formula": "Sr3Cu2Fe2O5Se2", "space_group": "I4/mmm", "share_of_atoms": 0.526, "formation_energy_eV_per_atom": -1.927, "structure_is_from": "the Materials Project"}, {"formula": "Sr2Fe2O5", "space_group": "Ima2", "share_of_atoms": 0.338, "formation_energy_eV_per_atom": -2.388}, {"formula": "Sr2CuFeO3Se", "space_group": "P4/nmm", "share_of_atoms": 0.06, "formation_energy_eV_per_atom": -2.081, "structure_is_from": "our own calculations"}, {"formula": "Cu3Se2", "space_group": "P-42_1m", "share_of_atoms": 0.038, "formation_energy_eV_per_atom": -0.191, "structure_is_from": "the Materials Project"}, {"formula": "SrSeO3", "space_group": "P2_1/m", "share_of_atoms": 0.038, "formation_energy_eV_per_atom": -2.052, "structure_is_from": "the Materials Project"}], "energy_above_that_mixture_meV_per_atom": 3}, "notes_on_the_results": {"notes": ["Through its 4 O and 4 Se, Sr1 shares faces with 5 Sr, edges with 4 Cu and 4 Fe, and corners with 8 Sr and 8 Cu. Through its 12 O, Sr2 shares faces with 6 Sr and 8 Fe, and corners with 12 Sr. Through its 4 Se, Cu shares edges with 4 Sr and 4 Cu, and corners with 8 Sr and 4 Cu (Cu–Se–Cu 104°). Through its 6 O, Fe1 shares faces with 8 Sr, and corners with 6 Fe (Fe–O–Fe 180°). Through its 5 O, Fe2 shares faces with 4 Sr, edges with 4 Sr, and corners with 5 Fe (Fe–O–Fe 157 to 180°).", "The formation energy is relative to fcc Sr (ferromagnetic in r²SCAN, unlike the real metal; the moments lower that metal by about 8 meV per Sr atom), fcc Cu, ferromagnetic bcc Fe, O₂ molecules and trigonal Se.", "In its magnetic order, a distortion shifts atoms by up to 0.07 Å, which is averaged out in the structure that is given. Before that averaging, half of Fe1 has 6 O (4 at 1.88 and 2 at 2.03 Å) and half has 6 O (2 at 1.98 and 4 at 2.02 Å); half of Fe2 has 5 O (1 at 1.83 and 4 at 1.99 Å) and half has 5 O (1 at 1.86 and 4 at 1.99 Å).", "It has no gap, as the valence and conduction bands overlap, by at least 0.54 eV."]}, "run_times": {"relaxation_and_ground_state": ["The learned potential PET-OMat, first guess at the structure, which DFT may not use (19 atoms): 10 s on 4 vCPUs (AMD EPYC).", "r²SCAN single point, 2 runs (19 atoms): 24 s (200 k-points, light settings) and 34 s (49 k-points, spin-polarised) on 4 vCPUs (AMD EPYC).", "r²SCAN single point, 12 runs (spin-polarised): from 15 s (19 atoms, 200 k-points, light settings) to 91 s (38 atoms, 168 k-points) on 16 vCPUs (AMD EPYC), summing to 8.3 min.", "r²SCAN relaxation, 2 runs (spin-polarised): 31 s (19 atoms, 169 k-points, 7 steps) and 2.8 min (38 atoms, 96 k-points, 10 steps) on 16 vCPUs (AMD EPYC).", "r²SCAN single point with band energies, 3 runs (38 atoms, 168 k-points, spin-polarised): from 2.0 min (bands at 14 k-points) to 2.3 min (bands at 102 k-points) on 16 vCPUs (AMD EPYC), summing to 6.3 min.", "Together these used 4.9 vCPU-hours."]}}